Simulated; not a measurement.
{"formula": "Ti3S4", "space_group": "C2/m", "property": "magnetic ground state among collinear orders", "method": {"name": "r²SCAN", "program": "dft", "known_error": "On metals with no moment on V to Ni or in an f shell in our tests, it told rightly whether a magnet has a net moment or is an antiferromagnet in 4 of 7, gave moments to 7 of 18 that have no magnetic order, and made weak magnets' moments several times too large. Its competing phases and elements may have used one too. Put on one zero, their energies agreed within 0.13 meV per atom in nine of ten, but about one magnetic run in fifty ended in another state."}, "notes": ["The moments are spins alone, and a site's is that within a sphere whose radius is about 0.4 of its atom's shortest bond.", "A label such as Ti1 counts that element's sites, in the structure's order.", "The polarisation is averaged over about 0.1 eV.", "Without a U, r²SCAN can turn an insulating sulfide or selenide with moments into a metal, as r²SCAN did GaV₄S₈ in our tests, though most such metals had no gap in HSE06 either.", "r²SCAN can give a metal moments that are too large, or that the real one lacks, and can choose the wrong order."], "caution": "Some of these results are doubtful; see the notes after them.", "values": {"magnetic_order": "ferromagnetic", "kind_of_order_is_decided_in_this_method": false, "net_moment_μB_per_formula_unit": 1.21, "magnetisation_T": 0.12, "site_moments_μB": {"Ti1": 0.71, "Ti2": 0.1}, "spin_polarisation_at_fermi_level_percent": 34, "list_of_orders": [{"order": "spins opposed in none of the Ti1–Ti1 pairs at 3.38 Å, all at 6.01 Å and none at 6.84 Å", "energy_meV_per_magnetic_atom": -0.5}, {"order": "parallel spins", "energy_meV_per_magnetic_atom": 0}, {"order": "spins opposed in none of the Ti1–Ti1 pairs at 3.38 Å, all at 6.01 Å and all at 6.84 Å", "energy_meV_per_magnetic_atom": 0.6}, {"order": "spins opposed in none of the Ti1–Ti1 pairs at 3.38 Å, none at 6.01 Å and all at 6.84 Å", "energy_meV_per_magnetic_atom": 5.2}, {"order": "spins opposed in all of the Ti1–Ti1 pairs at 3.38 Å, all at 6.01 Å and half at 6.84 Å", "energy_meV_per_magnetic_atom": 18.1}]}, "structure": {"cell": {"a": 13.25, "b": 3.378, "c": 6.015, "beta": 116.56}, "sites": [["Ti", "2a", 0, 0, 0], ["Ti", "4i", 0.2548, 0, 0.2778], ["S", "4i", 0.1208, 0, 0.4502], ["S", "4i", 0.3691, 0, 0.0335]], "relaxed_in": "r²SCAN", "starting_structure": "a calculated one from the Alexandria database"}, "ground_state": {"method": "r²SCAN", "program": "dft", "energy_above_hull_meV_per_atom": 35}, "notes_on_the_results": {"notes": ["By their coarse meshes of k-points, the list's energies can be several meV off.", "The crystal lies 35 meV per atom above another structure of this formula, one built by analogy with a form of Ti₃Se₄, in space group P6_3/m.", "The magnetic order is undecided, since the lowest states are too close to rank with confidence. One of them has opposed spins and no net moment, and the values are for another.", "This is the lowest state found from ten collinear starts. The list's distances and energies, per magnetic atom, are from rougher runs with fewer k-points, on the structure relaxed from parallel spins. With the two compared states relaxed and with the full k-points, the best other state lies 0.7 meV per magnetic atom higher. The list leaves out further states, from +8.9 up. The atoms that count as magnetic here are 1/3 of the Ti."]}}